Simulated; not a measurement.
{"formula": "LaYTi2O6", "space_group": "Pmc2_1", "property": "Bader charges", "method": {"name": "r²SCAN+U (U = 1.4 eV on Ti), with Bader's analysis of the density", "program": "our DFT code", "known_error": "In our tests on over 100 crystals, our DFT code's and VASP's mean charges of an element differed by 0.01 e in the median, and by about 0.3 e at most, in perchlorates, where our DFT code's match a calculation with all the electrons."}, "notes": ["A Bader charge is not an oxidation state: in a salt it's usually smaller, and in an alloy it also counts how the atoms share the space.", "Our own script averages the atoms' charges, and gives any maximum of the density on a bond between two like atoms of a non-metal or metalloid to those atoms.", "The remaining notes are on the crystal's structure and ground state.", "r²SCAN+U can choose the wrong magnetic order, or give one to a crystal that really has none.", "A U can give moments to a compound with one d electron that really has none, as it does the metal SrVO₃, and VO₂, whose ions really pair."], "values": {"mean_charges_e": {"La": 2.1, "Y": 2.23, "Ti": 2.04, "O": -1.4}, "mean_basin_volumes_Å3": {"La": 17.4, "Y": 12.3, "Ti": 7.8, "O": 12.7}}, "structure": {"cell": {"a": 7.805, "b": 5.46, "c": 5.706}, "sites": [["La", "2a", 0, 0.2354, 0], ["Y", "2b", 0.5, 0.2672, 0.1335], ["Ti", "4c", 0.2578, 0.2468, 0.5612], ["O", "2a", 0, 0.3364, 0.5762], ["O", "2b", 0.5, 0.1271, 0.5197], ["O", "4c", 0.2109, 0.055, 0.2524], ["O", "4c", 0.3115, 0.4508, 0.8683]], "relaxed_in": "r²SCAN+U (U = 1.4 eV on Ti)", "starting_structure": "a calculated one from the Materials Project"}, "ground_state": {"method": "r²SCAN+U", "program": "our DFT code", "energy_above_hull_meV_per_atom": 12, "magnetic_order": "antiferromagnetic"}, "run_times": {"this_property": ["Our DFT code, r²SCAN+U single point with Bader charges (40 atoms, 80 k-points, spin-polarised): 81 s on 16 vCPUs (AMD EPYC)."]}}